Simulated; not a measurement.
{"formula": "Zr5Ru4In", "space_group": "P4/mmm", "property": "plasma frequency and Fermi velocity", "method": {"name": "r²SCAN", "program": "The DFT code and BoltzTraP2 26.3.1", "known_error": "In our tests on 28 metals, its plasma frequencies missed the measured ones by 13% in the median and were mostly too high, most of all in the magnets Fe and FeSn, at 1.7 and 2.6 times the measured."}, "notes": ["BoltzTraP2 interpolated the bands from 720 irreducible k-points. The sums over the Fermi surface are at 300 K, without spin–orbit coupling. The plasma frequency is Drude's, unscreened. All electrons are taken to have one mean free path λ, which isn't calculated. Correlations that make electrons heavier are left out."], "values": {"plasma_frequency_eV": 2.47, "rms_fermi_velocity_1e5_m_per_s": 3.84, "resistivity_times_mean_free_path_1e-16_ohm_m2": 33.9, "lowest_plasma_frequency_eV": 2.11, "highest_plasma_frequency_eV": 2.64, "resistivity_times_mean_free_path_along_best_axis_1e-16_ohm_m2": 31.6, "resistivity_times_mean_free_path_along_worst_axis_1e-16_ohm_m2": 39.5}, "structure": {"cell": {"a": 3.241, "c": 17.431}, "sites": [["Zr", "1a", 0, 0, 0], ["Zr", "2g", 0, 0, 0.188], ["Zr", "2g", 0, 0, 0.3756], ["Ru", "2h", 0.5, 0.5, 0.0934], ["Ru", "2h", 0.5, 0.5, 0.2807], ["In", "1d", 0.5, 0.5, 0.5]], "relaxed_in": "r²SCAN", "starting_structure": "a calculated one from the Alexandria database"}, "ground_state": {"method": "r²SCAN", "program": "dft", "energy_above_hull_meV_per_atom": 37, "magnetic_order": "none"}, "notes_on_the_results": {"notes": ["The plasma frequency is 2.64 eV in the ab plane and 2.11 along c, with a root mean square of 2.47. On their own k-mesh, these sums have 0.29 states per eV and atom at the Fermi level.", "The resistivity times λ is 31.6 × 10⁻¹⁶ Ω m² in the ab plane and 39.5 along c, with a harmonic mean of 33.9."]}, "run_times": {"this_property": ["r²SCAN single point with band energies (10 atoms, 288 k-points, bands at 56 k-points): 15 s on 4 vCPUs (AMD EPYC).", "r²SCAN single point with band energies, 6 runs (10 atoms, 288 k-points): from 10 s (bands at 128 k-points) to 29 s (bands at 320 k-points) on 16 vCPUs (AMD EPYC), summing to 2.0 min.", "BoltzTraP2, band interpolation and Boltzmann transport, 4 runs (10 atoms, 8 bands): from 3 s (56 irreducible k-points) to 6 s (720 irreducible k-points) on 4 vCPUs (AMD EPYC), summing to 17 s.", "Together these used 35 vCPU-minutes."]}}